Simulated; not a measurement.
{"formula": "UO2(SeO3)", "space_group": "P2_1/m", "property": "phonon spectrum", "method": {"name": "harmonic phonons by finite displacements in r²SCAN+rVV10", "program": "Our DFT code for the forces and phonopy 4.13 for the interpolation, with our own scripts for the force constants and sums", "known_error": "In our tests of r²SCAN, 11 of 136 crystals with a measured structure had an imaginary mode, and in 7 crystals whose lowest mode was at 20i to 73i cm⁻¹, VASP's lay within 9 cm⁻¹ of it."}, "notes": ["The force constants are from frozen waves at 12 distinct wavevectors, on a superlattice that is at least 10 Å across.", "The LO–TO splitting is from Born charges and ε∞ found by perturbation theory in our DFT code with r²SCAN.", "The optical frequencies at Γ are without the shift of the longitudinal modes.", "The zone's boundary is listed only where a wave doubles the cell.", "The dispersion's lines are in the reciprocal axes of the conventional cell, and run from Γ up to the wave that doubles the primitive cell. A point with * is interpolated, which is least sure for the lowest branches, and can make a real mode imaginary. At ζ = 0 the longitudinal modes have their shift for that direction.", "A negative frequency is an imaginary one.", "Wavevectors q are in the reciprocal axes of the conventional cell.", "The vibrations are calculated without spin–orbit coupling, which can shift them with such heavy atoms.", "The remaining notes are on the crystal's structure and ground state.", "Where empty 5f levels set the gap, that in r²SCAN+rVV10 can be far narrower than a hybrid functional's, and we haven't tested it against measurement.", "With spin–orbit coupling a gap in r²SCAN+rVV10 is usually too narrow, so it needn't be nearer the real one than the gap without."], "caution": "Some of these results are doubtful; see the notes after them.", "structure": {"cell": {"a": 4.231, "b": 9.284, "c": 5.282, "beta": 93.17}, "sites": [["U", "2a", 0, 0, 0], ["Se", "2e", 0.3944, 0.25, 0.6739], ["O", "2e", 0.0191, 0.25, 0.782], ["O", "4f", 0.0159, 0.0961, 0.29], ["O", "4f", 0.4991, 0.6041, 0.1406]], "relaxed_in": "r²SCAN+rVV10", "starting_structure": "a measured one from the Crystallography Open Database"}, "values": {"has_imaginary_modes": true, "most_imaginary_frequency_cm-1": -58, "most_imaginary_at": "q = (1/2, 0, 0)", "highest_frequency_cm-1": 1005, "optical_frequencies_at_gamma_cm-1": [47, 80, 86, 105, 134, 139, 150, 156, 171, 173, 176, 180, 185, 219, 232, 233, 236, 237, 242, 243, 265, 314, 347, 364, 371, 457, 463, 468, 493, 658, 683, 701, 775, 799, 809, 874, 887, 910, 949], "highest_longitudinal_frequency_at_gamma_cm-1": 1005, "frequencies_at_zone_boundary_cm-1": {"q = (1/2, 0, 0)": [-58, 60, 77, 82, 85, 93, 98, 113, 142, 150, 158, 159, 186, 186, 191, 204, 214, 225, 232, 245, 247, 247, 259, 266, 270, 284, 363, 374, 469, 480, 505, 525, 666, 705, 714, 727, 821, 835, 858, 868, 908, 934], "q = (0, 0, 1/2)": [16, 20, 27, 44, 55, 79, 98, 126, 131, 155, 159, 177, 182, 184, 185, 190, 196, 204, 228, 230, 232, 245, 257, 298, 315, 337, 368, 376, 457, 466, 480, 481, 660, 683, 704, 746, 799, 839, 874, 896, 937, 979], "q = (0, 1/2, 0)": [34, 34, 51, 51, 65, 65, 122, 122, 149, 149, 164, 164, 177, 177, 183, 183, 230, 230, 238, 238, 240, 240, 261, 261, 336, 336, 368, 368, 465, 465, 489, 489, 691, 691, 761, 761, 805, 805, 881, 881, 944, 944], "q = (0, 1/2, 1/2)": [44, 44, 50, 50, 60, 60, 105, 105, 145, 145, 171, 171, 180, 180, 188, 188, 200, 200, 229, 229, 240, 240, 285, 285, 325, 325, 372, 372, 462, 462, 480, 480, 677, 677, 719, 719, 820, 820, 883, 883, 961, 961], "q = (1/2, 1/2, 0)": [45, 45, 71, 71, 82, 82, 108, 108, 128, 128, 178, 178, 182, 182, 196, 196, 224, 224, 237, 237, 252, 252, 263, 263, 269, 269, 369, 369, 473, 473, 517, 517, 691, 691, 715, 715, 828, 828, 862, 862, 923, 923], "q = (1/2, 0, 1/2)": [47, 74, 74, 79, 92, 94, 99, 114, 135, 142, 157, 161, 164, 175, 184, 188, 204, 231, 240, 241, 254, 259, 263, 266, 268, 284, 364, 376, 471, 480, 508, 515, 669, 690, 704, 724, 816, 835, 850, 869, 931, 957], "q = (1/2, 1/2, 1/2)": [60, 60, 83, 83, 90, 90, 112, 112, 131, 131, 154, 154, 177, 177, 185, 185, 211, 211, 250, 250, 254, 254, 265, 265, 273, 273, 370, 370, 476, 476, 511, 511, 682, 682, 711, 711, 826, 826, 859, 859, 946, 946]}, "dispersion_cm-1": {"(ζ, 0, 0)": {"ζ = 0": [0, 0, 0, 47, 80, 86, 105, 134, 139, 150, 160, 171, 173, 180, 182, 185, 219, 232, 233, 237, 237, 242, 263, 272, 314, 347, 371, 389, 457, 468, 493, 529, 658, 701, 746, 775, 801, 809, 875, 887, 910, 949], "ζ = 1/4": [17, 29, 62, 82, 82, 94, 105, 114, 126, 147, 151, 155, 171, 189, 195, 213, 219, 221, 232, 235, 243, 251, 258, 279, 285, 301, 367, 383, 469, 470, 512, 519, 661, 700, 731, 752, 812, 822, 864, 879, 909, 942], "ζ = 1/2": [-58, 60, 77, 82, 85, 93, 98, 113, 142, 150, 158, 159, 186, 186, 191, 204, 214, 225, 232, 245, 247, 247, 259, 266, 270, 284, 363, 374, 469, 480, 505, 525, 666, 705, 714, 727, 821, 835, 858, 868, 908, 934]}, "(0, ζ, 0)": {"ζ = 0": [0, 0, 0, 50, 80, 86, 105, 134, 139, 156, 161, 171, 173, 176, 185, 188, 232, 233, 236, 237, 242, 243, 248, 265, 325, 347, 364, 371, 463, 468, 484, 493, 683, 701, 747, 775, 799, 809, 875, 887, 938, 949], "ζ = 1/4*": [18, 26, 33, 47, 71, 84, 107, 134, 140, 154, 162, 168, 175, 177, 184, 186, 230, 232, 238, 238, 239, 242, 254, 264, 328, 343, 366, 370, 463, 467, 485, 492, 685, 698, 752, 771, 802, 808, 876, 885, 940, 947], "ζ = 1/2": [34, 34, 51, 51, 65, 65, 122, 122, 149, 149, 164, 164, 177, 177, 183, 183, 230, 230, 238, 238, 240, 240, 261, 261, 336, 336, 368, 368, 465, 465, 489, 489, 691, 691, 761, 761, 805, 805, 881, 881, 944, 944]}, "(0, 0, ζ)": {"ζ = 0": [0, 0, 0, 47, 80, 86, 108, 134, 139, 150, 157, 171, 173, 177, 180, 185, 219, 232, 233, 237, 237, 242, 244, 273, 314, 347, 369, 371, 457, 468, 474, 493, 658, 691, 701, 775, 809, 820, 875, 887, 910, 1005], "ζ = 1/4*": [10, 21, 35, 39, 69, 79, 101, 132, 137, 154, 155, 176, 176, 179, 185, 188, 203, 219, 228, 234, 237, 244, 249, 289, 314, 342, 368, 374, 457, 466, 478, 487, 659, 686, 703, 759, 802, 832, 874, 891, 925, 992], "ζ = 1/2": [16, 20, 27, 44, 55, 79, 98, 126, 131, 155, 159, 177, 182, 184, 185, 190, 196, 204, 228, 230, 232, 245, 257, 298, 315, 337, 368, 376, 457, 466, 480, 481, 660, 683, 704, 746, 799, 839, 874, 896, 937, 979]}}, "density_of_states": {"bin_width_cm-1": 50, "percent_of_modes": [4, 10, 9, 14, 13, 9, 2, 5, 0, 6, 3, 0, 0, 5, 5, 0, 5, 5, 3, 1], "percent_imaginary": 0.3}, "mean_frequency_cm-1": null, "zero_point_energy_meV_per_atom": null, "vibrational_entropy_J_per_K_mol_atoms": null, "isochoric_heat_capacity_J_per_K_mol_atoms": null}, "ground_state": {"method": "r²SCAN+rVV10", "program": "our DFT code", "energy_above_hull_meV_per_atom": 0, "magnetic_order": "none"}, "notes_on_the_results": {"notes": ["There are imaginary modes at 1 of the 12 wavevectors that were calculated. The lowest calculated mode is 58i cm⁻¹ at q = (1/2, 0, 0). It has 99% of its kinetic energy on O. O moves furthest. So the crystal would distort at 0 K, unless zero-point motion prevents it. Heat can make such a structure stable, which harmonic phonons can't show.", "The sums over the modes don't count as values, since they need every mode to be real. With every imaginary mode, which is 0.3% of all, taken as a real one of the same size, the sums over the zone give a mean frequency of 363 cm⁻¹, a zero-point energy of 67.5 meV per atom, and at 298 K an entropy of 23.4 and a heat capacity of 18.8 J/(K·mol of atoms). The lowest gap in the spectrum runs from 347 to 363 cm⁻¹."]}, "run_times": {"this_property": ["Our DFT code, r²SCAN+rVV10 single point (14 atoms, 128 k-points): 32 s on 4 vCPUs (AMD EPYC).", "Our DFT code, r²SCAN+rVV10 single point, 155 runs: from 10 s (14 atoms, 128 k-points) to 1.9 min (56 atoms, 32 k-points) on 16 vCPUs, summing to 84 min.", "Our DFT code, r²SCAN DFPT permittivity and Born charges with their ground state (14 atoms, 90 k-points, 144-point k-mesh for the field's response in a reduced basis, 320-point k-mesh for the sum of the electric susceptibility): 2.1 min on 16 vCPUs (AMD EPYC).", "phonopy, phonon spectrum and thermal properties from given force constants (14 atoms): 5 s on 4 vCPUs (AMD EPYC).", "phonopy, phonon density of states from given force constants (14 atoms): 2 s on 4 vCPUs (AMD EPYC).", "phonopy, phonon dispersion from given force constants (14 atoms): 1 s on 4 vCPUs (AMD EPYC).", "Together these used 23 vCPU-hours."]}}